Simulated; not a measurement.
{"formula": "AlN", "space_group": "P6_3mc", "property": "Seebeck coefficient against doping and temperature", "of": {"carriers": "electrons"}, "method": {"name": "Boltzmann equation at a constant relaxation time, on HSE06's bands with spin–orbit coupling, as our own script fitted them to its levels and r²SCAN's", "program": "The DFT code and BoltzTraP2 26.3.1", "known_error": "In our only tests with gaps over 1 eV in r²SCAN, on three oxides and TiCoSb, whose gaps reach 2.2 eV, it fell short of all 14 measured coefficients, typically by a third."}, "notes": ["BoltzTraP2 interpolated the bands from 136 k-points that symmetry leaves distinct, and misses further points near the edges by about 1 meV.", "Each mass is that of one parabolic band with as many electrons and the same conductivity or Seebeck coefficient.", "The values without an axis are for grains of all orientations side by side.", "While one sign of carrier conducts, the coefficient depends on how the relaxation time changes with energy, and not on its length. The second set of values has scattering in proportion to the density of states, which in doped crystals missed measurements by more, nearly always falling short, and sometimes had the wrong sign.", "Doping only moves the Fermi level in the static crystal's bands, which is crude at 10²¹ per cm³. Phonon drag and polarons are left out, and whether the crystal can be so doped or so heated isn't calculated.", "The remaining notes are on the crystal's structure and ground state.", "The gap in r²SCAN is typically 20 to 30% too narrow, by our tests."], "caution": "Some of these results are doubtful; see the notes after them.", "values": {"net_doping_per_cm3": [1e+18, 1e+19, 1e+20, 1e+21], "seebeck_coefficient_microvolt_per_K": {"300 K": [-341, -158, -43, null], "600 K": [-431, -239, -84, null], "900 K": [-486, -291, -123, null]}, "seebeck_coefficient_with_scattering_by_density_of_states_microvolt_per_K": {"300 K": [-293, -120, -25, null], "600 K": [-382, -193, -52, null], "900 K": [-434, -240, -77, null]}, "seebeck_coefficient_by_axis_microvolt_per_K": {"a": {"300 K": [-342, -158, -43, null], "600 K": [-431, -239, -84, null], "900 K": [-486, -291, -122, null]}, "c": {"300 K": [-341, -158, -43, null], "600 K": [-431, -238, -84, null], "900 K": [-487, -292, -125, null]}}, "conductivity_over_relaxation_time_1e18_per_ohm_m_s": {"300 K": [0.09, 0.89, 8.3, null], "600 K": [0.088, 0.87, 8.1, null], "900 K": [0.085, 0.84, 8.0, null]}, "conductivity_over_relaxation_time_by_axis_1e18_per_ohm_m_s": {"a": {"300 K": [0.089, 0.88, 8.2, null], "600 K": [0.087, 0.86, 8.0, null], "900 K": [0.084, 0.83, 7.8, null]}, "c": {"300 K": [0.093, 0.92, 8.5, null], "600 K": [0.09, 0.89, 8.3, null], "900 K": [0.087, 0.87, 8.2, null]}}, "fermi_level_above_the_conduction_band_bottom_eV": {"300 K": [-0.04, 0.04, 0.24, null], "600 K": [-0.13, 0.0, 0.23, null], "900 K": [-0.24, -0.05, 0.21, null]}, "conductivity_mass_in_electron_masses": {"300 K": [0.31, 0.31, 0.34, null], "600 K": [0.32, 0.32, 0.35, null], "900 K": [0.33, 0.33, 0.35, null]}, "seebeck_mass_in_electron_masses": {"300 K": [0.3, 0.31, 0.31, null], "600 K": [0.31, 0.31, 0.32, null], "900 K": [0.32, 0.32, 0.33, null]}, "highest_power_factor_over_relaxation_time_1e10_W_per_m_K2_s": {"300 K": 2.3, "600 K": 6.3, "900 K": 19}, "doping_at_that_power_factor_per_cm3": {"300 K": 2e+19, "600 K": 4e+19, "900 K": 4e+20}, "seebeck_coefficient_at_that_power_factor_microvolt_per_K": {"300 K": -130, "600 K": -134, "900 K": -86}, "with_a_coefficient_of_at_least_100_microvolt_per_K": {"highest_power_factor_over_relaxation_time_1e10_W_per_m_K2_s": {"900 K": 12}, "doping_at_that_power_factor_per_cm3": {"900 K": 2e+20}, "seebeck_coefficient_at_that_power_factor_microvolt_per_K": {"900 K": -101}}, "gap_of_these_bands_eV": 5.6}, "structure": {"cell": {"a": 3.107, "c": 4.978}, "sites": [["Al", "2b", "1/3", "2/3", 0], ["N", "2b", "1/3", "2/3", 0.3816]], "relaxed_in": "r²SCAN", "starting_structure": "a measured one from the Crystallography Open Database"}, "ground_state": {"method": "r²SCAN", "program": "dft", "energy_above_hull_meV_per_atom": 0, "magnetic_order": "none"}, "notes_on_the_results": {"notes": ["The bands are r²SCAN's, corrected by a fit to HSE06's own levels at 69 k-points. Near the edges the fit misses a point that is left out of it by about 1 meV, on average.", "The bands have a gap of 5.60 eV, against a gap of 4.88 eV in r²SCAN with spin–orbit coupling.", "Within 0.3 eV of their bottom, the conduction bands have minima at Γ (one valley).", "A null Seebeck coefficient at one doping is where the Fermi level would lie over 0.5 eV beyond the gap, which wasn't calculated.", "The highest power factor is sought among the dopings of 10¹⁷ to 10²¹ per cm³ that give the coefficient the carriers' own sign, and leave the Fermi level within 0.5 eV of the gap. At 900 K it is still rising at one of those limits. At 900 K its coefficient is under 100 μV/K in size, so the carriers' own conduction of heat would leave a poor thermoelectric.", "The remaining notes are on the crystal's structure and ground state.", "Only estimates put some other structures of this formula higher, so one may still be lower. They rest partly on a stored DFT result in the DFT code's r²SCAN, and partly on structures that a learned potential relaxed, and DFT didn't."]}, "run_times": {"this_property": ["r²SCAN+SOC single point with band energies, 4 runs (4 atoms, 320 k-points): from 6 s (bands at 18 k-points) to 10 s (bands at 95 k-points) on 4 vCPUs, summing to 31 s.", "Gaussian-process model of a hybrid's correction to the bands, 3 runs: 1 to 2 s each on 4 vCPUs (AMD EPYC), summing to 4 s.", "HSE06+SOC single point with band energies, 2 runs (4 atoms, 144 k-points, light settings): 85 s (bands at 20 k-points) and 1.8 min (bands at 28 k-points) on 16 vCPUs (AMD EPYC).", "BoltzTraP2, band interpolation and Boltzmann transport (4 atoms, 14 bands, 136 irreducible k-points): 14 s on 4 vCPUs (AMD EPYC).", "BoltzTraP2, band interpolation and search for valleys (4 atoms, 14 bands, 136 irreducible k-points): 6 s on 4 vCPUs (AMD EPYC).", "Together these used 55 vCPU-minutes."]}}